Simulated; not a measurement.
{"formula": "SrLaCuTeS2", "space_group": "Cmcm", "property": "relaxed structure and formation energy", "method": {"name": "r²SCAN+rVV10", "program": "dft", "known_error": "On compounds with a large volume per atom in our tests, it missed measured formation enthalpies by 0.06 eV per atom and volumes by 1.7% on average. Its competing phases and elements may have used any of our builds. Put on one zero, their energies agreed within 0.13 meV per atom in nine of ten, but about one magnetic run in fifty ended in another state."}, "notes": ["A learned potential took the relaxation's first steps, and DFT finished it. No distortion of lower symmetry was looked for, except any that an order of spins or orbitals brings, so the crystal may be unstable against one.", "The values with spin–orbit coupling rest on a further run, with no atom moved. All the others leave it out.", "The hull is built from a list of measured and predicted phases of these elements, in the same method. Most of those were relaxed by a learned potential and then loosely by DFT, which in a few left the potential's cell as it was.", "In our tests the cohesive energies of 22 transition metals missed by 0.4 eV per atom on average, and a compound carries its elements' errors in proportion.", "Our list of phases has no other structure of this formula, so none was compared.", "r²SCAN+rVV10 puts Cu's and Ag's filled d levels too high, so such a compound's gap is typically 0.6 to 1.1 eV too narrow, and can close."], "caution": "Some of these results are doubtful; see the notes after them.", "structure": {"cell": {"a": 4.138, "b": 13.833, "c": 11.564}, "sites": [["Sr", "4c", 0, 0.2147, 0.25], ["La", "4a", 0, 0, 0], ["Cu", "4c", 0, 0.5202, 0.25], ["Te", "4c", 0, 0.9012, 0.25], ["S", "8f", 0, 0.3767, 0.5912]], "relaxed_in": "r²SCAN+rVV10", "before_relaxation": {"source": "a calculated one from the Open Quantum Materials Database", "space_group": "Cmcm", "cell": {"a": 4.117, "b": 14.243, "c": 11.368}, "sites": [["Sr", "4c", 0, 0.2138, 0.25], ["La", "4a", 0, 0, 0], ["Cu", "4c", 0, 0.519, 0.25], ["Te", "4c", 0, 0.8986, 0.25], ["S", "8f", 0, 0.3779, 0.5898]]}}, "values": {"formation_energy_eV_per_atom": -1.765, "energy_above_hull_meV_per_atom": 80, "cohesive_energy_eV_per_atom": 4.93, "band_gap_eV": 1.23, "gap_is_direct": true, "least_direct_gap_eV": 1.23, "density_g_per_cm3": 4.83, "volume_Å3_per_atom": 27.58, "magnetic_order": "none", "formation_energy_with_spin_orbit_eV_per_atom": -1.763, "band_gap_with_spin_orbit_eV": 1.19, "least_direct_gap_with_spin_orbit_eV": 1.19, "dimensions_of_bonding": 3, "is_polar": false, "nearest_neighbours_Å": {"Cu–S": 2.33, "Cu–Te": 2.64, "La–S": 2.88, "Sr–S": 3.04}, "neighbours": {"Sr": "4 S at 3.04 Å and 2 Te at 3.31 Å [SrS₄Te₂ trigonal prism]", "La": "4 S at 2.88 Å and 2 Te at 3.20 Å [LaS₄Te₂ octahedron, angles 86 to 94°]", "Cu": "2 S at 2.33 Å (104° apart) and 2 Te at 2.64 Å [CuS₂Te₂ tetrahedron, angles 103 to 112°]", "Te": "2 Cu at 2.64 Å (103° apart), 2 La at 3.20 Å and 2 Sr at 3.31 Å", "S": "1 Cu at 2.33 Å, 2 La at 2.88 Å and 2 Sr at 3.04 Å"}, "shortest_distances_of_other_pairs_Å": {"Sr–Cu": 3.39, "La–Cu": 3.57}, "lowest_mixture_of_other_formulas": [{"formula": "SrLaCuS3", "space_group": "Pnma", "share_of_atoms": 0.5, "formation_energy_eV_per_atom": -2.001, "structure_is_from": "the Materials Project"}, {"formula": "LaCuTeS", "space_group": "P2_1/c", "share_of_atoms": 0.333, "formation_energy_eV_per_atom": -1.516, "structure_is_from": "the Materials Project"}, {"formula": "SrTe", "space_group": "Fm-3m", "share_of_atoms": 0.167, "formation_energy_eV_per_atom": -2.04, "structure_is_from": "the Materials Project"}], "energy_above_that_mixture_meV_per_atom": 80}, "notes_on_the_results": {"notes": ["In a separate calculation of its elastic constants at 0 K, a strain lowered the structure's energy, so it came out mechanically unstable. These values are for it undistorted.", "Through its 2 Te and 4 S, Sr shares faces with 2 Sr, edges with 2 La and 3 Cu, and corners with 8 La and 2 Cu. Through its 2 Te and 4 S, La shares edges with 2 Sr, 2 La and 4 Cu, and corners with 8 Sr and 2 La (La–Te–La 129°). Through its 2 Te and 2 S, Cu shares edges with 3 Sr and 4 La, and corners with 2 Sr and 2 Cu (Cu–Te–Cu 103°).", "The formation energy is relative to fcc Sr (ferromagnetic in r²SCAN+rVV10, unlike the real metal; the moments lower that metal by about 8 meV per Sr atom), double hcp La, fcc Cu, trigonal Te and orthorhombic S₈.", "No moments survive from a start with parallel spins.", "The band gap is direct, at the zone-boundary point k = (0, 1, 0). Here k is in the reciprocal axes of the conventional cell."]}, "run_times": {"relaxation_and_ground_state": ["The learned potential PET-MAD, first guess at the structure, which DFT may not use (12 atoms): 10 s on 4 vCPUs (Intel Xeon).", "r²SCAN+rVV10 single point, 3 runs (12 atoms): from 11 s (24 k-points) to 24 s (24 k-points, spin-polarised) on 4 vCPUs (AMD EPYC), summing to 56 s.", "r²SCAN+rVV10 relaxation (12 atoms, 24 k-points, 6 steps): 27 s on 4 vCPUs (AMD EPYC).", "r²SCAN+rVV10 single point with band energies (12 atoms, 40 k-points, bands at 57 k-points): 8 s on 16 vCPUs (AMD EPYC).", "r²SCAN+rVV10 single point with band energies (12 atoms, 40 k-points, bands at 4 k-points): 14 s on 4 vCPUs (AMD EPYC).", "r²SCAN+rVV10+SOC single point with band energies (12 atoms, 24 k-points, bands at 9 k-points): 17 s on 16 vCPUs (AMD EPYC).", "Together these used 14 vCPU-minutes."]}}